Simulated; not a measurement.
{"formula": "Lu6UO12", "space_group": "R-3", "property": "refractive index and optical absorption", "method": {"name": "r²SCAN by independent particles, moved to HSE06's gap, without excitons, local fields, phonons or spin–orbit coupling", "program": "dft", "known_error": "In our tests on 54 crystals with direct gaps over 1.2 eV, it missed the refractive index measured below the gap by 3% on average, while Abbe numbers were about a quarter too high, and absorption near the edge was often only half the measured."}, "notes": ["r²SCAN puts lutetium's filled 4f level too high, so it may form the valence top here or mix into it, where a real crystal's doesn't.", "The onsets share the error of HSE06's gap. In our three tests on gaps that end in an empty f level, HSE06 without spin–orbit coupling lay 0 to 1.1 eV above the measured optical gap.", "Coordinates of k are in the reciprocal axes of the conventional cell.", "The remaining notes are on the crystal's structure and ground state.", "Where empty 5f levels set the gap, that in r²SCAN can be far narrower than a hybrid functional's, and we haven't tested it against measurement.", "With spin–orbit coupling a gap in r²SCAN is usually too narrow, so it needn't be nearer the real one than the gap without."], "caution": "Some of these results are doubtful; see the notes after them.", "values": {"refractive_index_at_long_wavelengths": 2.0, "electronic_permittivity": 4.0, "refractive_index_at_589_nm": 2.04, "refractive_index_at_589_nm_by_polarisation": {"across c": 2.05, "along c": 2.01}, "birefringence_at_long_wavelengths": 0.042, "birefringence_at_589_nm": 0.044, "abbe_number": 38, "onset_of_direct_absorption_at_1_per_μm_eV": 4.38, "onset_above_band_gap_eV": 0.77, "onset_of_direct_absorption_at_10_per_μm_eV": 4.9, "direct_absorption_at_589_nm_per_μm": 0, "efficiency_of_an_ideal_solar_cell_0.5_μm_thick_by_direct_absorption_percent": 0.2}, "structure": {"cell": {"a": 9.786, "c": 9.169}, "sites": [["Lu", "18f", 0.0348, 0.2495, 0.6399], ["U", "3a", 0, 0, 0], ["O", "18f", 0.0281, 0.2178, 0.3955], ["O", "18f", 0.0312, 0.1966, 0.884]], "relaxed_in": "r²SCAN", "starting_structure": "a calculated one from the Materials Project"}, "ground_state": {"method": "r²SCAN", "program": "dft", "energy_above_hull_meV_per_atom": 0, "magnetic_order": "none"}, "notes_on_the_results": {"notes": ["Every transition is moved up by 1.77 eV, which makes the least direct gap 3.66 eV, as in HSE06. The band gap in HSE06 is 3.61 eV, and without phonons nothing is absorbed between the two.", "The transition across r²SCAN's least direct gap, at a point near k = (0.51, −0.38, 0.45), is forbidden or nearly so: its Kane energy 2|p|²/m is under 0.01 eV. No transition at that point up to 3.0 eV higher has a mean Kane energy of 1 eV.", "Direct absorption that is under 1 per μm, but can still matter in a thick piece, begins at the least direct gap of 3.66 eV.", "Some polarisation reaches 1 per μm at 3.78 eV, but from 3.86 to 4.21 eV none does, and only at 4.40 eV do they all. By axis, it is first reached at 4.40 eV across c and 3.78 eV along c. In between, the strongest absorption falls back to 0.16 per μm, at 3.95 eV.", "Up to 11 eV, the mean ε₂, smoothed, has peaks of 1.6 at 5.5 eV, 2.2 at 6.6 eV and 4.9 at 10.0 eV.", "With an empty 5f shell, the real absorption can begin far under HSE06's gap. UO₃'s begins about 1 eV under it (Wei et al., Chem. Sci. 16, 6744, 2025), and uranyl salts absorb from 2.5 eV (Skrodzki et al., Sci. Rep. 8, 11629, 2018), though our HSE06 gives UO₂F₂ a gap of 5.0 eV. If p, d or f levels of uranium form a band edge, spin–orbit coupling mixes them, which can brighten a weak or forbidden transition, though not one that parity forbids, and can shrink the spread between polarisations. r²SCAN misplaces the f levels of uranium, so the transitions from or to them are unreliable.", "Spin–orbit coupling, which is left out, narrows the least direct gap by 0.14 eV, and may move the onsets by as much.", "A weaker band lies below the main absorption, and the onset at 1 per μm may be either's."]}, "run_times": {"this_property": ["HSE06 single point with band energies (19 atoms, 54 k-points, bands at 6 k-points): 3.5 min on 16 vCPUs (AMD EPYC).", "r²SCAN single point with independent-particle optics, 2 runs (19 atoms, 81 k-points): 33 s (1 k-point for the optics, 69 empty bands) and 30 min (98 empty bands) on 4 vCPUs (AMD EPYC).", "Together these used 3.0 vCPU-hours."]}}